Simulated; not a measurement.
{"formula": "Li2ZrO3", "space_group": "C2/c", "property": "relaxed structure and ground state", "method": {"name": "PBE0", "program": "dft", "in_general": "The crystal is relaxed with density functional theory in a plane-wave PAW code, using PBE0, a hybrid functional with a quarter of exact exchange, with spin. DFT starts from a learned potential's guess (PET-MAD or PET-OMat) where that lies near the starting structure, and from the starting structure too where the guess goes far. A few collinear magnetic orders are tried wherever a moment survives, and the relaxation keeps the starting symmetry unless such an order lowers it. All this is at 0 K, for perfectly ordered crystals, without zero-point energy, spin–orbit coupling, a Hubbard U or long-range dispersion forces. Here r²SCAN relaxes each crystal first and searches its magnetic orders. PBE0 then relaxes it again on a coarser k-mesh, and its energy is corrected to the usual mesh by the change that r²SCAN shows between the two. In HSE06, where we tested it, that leaves an error of about 2 meV per atom in an insulator, and up to 20 in a metal. Where both functionals give a crystal no moments and a gap of over 0.15 eV, and r²SCAN shows that the coarser mesh displaces its structure, that is corrected in the same way."}, "values": {"volume_Å3_per_atom": 10.09, "density_g_per_cm3": 4.2, "formation_energy_eV_per_atom": -2.855, "band_gap_eV": 6.35, "least_direct_gap_eV": 6.35, "magnetic_order": "none"}, "structure": {"cell": {"a": 5.397, "b": 8.994, "c": 5.407, "beta": 112.66}, "sites": [["Li", "4e", 0, 0.2402, 0.25], ["Li", "4e", 0, 0.9252, 0.25], ["Zr", "4e", 0, 0.591, 0.25], ["O", "4c", 0.25, 0.25, 0], ["O", "8f", 0.229, 0.4247, 0.5155]], "relaxed_in": "PBE0", "starting_structure": "a calculated one from the Materials Project", "before_relaxation": {"space_group": "C2/c", "cell": {"a": 5.349, "b": 9.029, "c": 5.385, "beta": 111.78}, "sites": [["Li", "4e", 0, 0.2403, 0.25], ["Li", "4e", 0, 0.9242, 0.25], ["Zr", "4e", 0, 0.5913, 0.25], ["O", "4c", 0.25, 0.25, 0], ["O", "8f", 0.2321, 0.4241, 0.5117]]}}, "notes_on_the_results": {"notes": ["Relaxed Li₂ZrO₃: space group C2/c, 12 atoms in the primitive cell, 10.09 Å³ per atom, 4.20 g/cm³", "Neighbours: Li1 has 6 O (2 at 2.13, 2 at 2.23 and 2 at 2.25 Å) [LiO₆ octahedron, angles 84 to 96°]. Li2 has 6 O (2 at 2.03, 2 at 2.17 and 2 at 2.41 Å) [LiO₆ octahedron, uneven bonds, angles 85 to 97°]. Zr has 6 O (2 at 2.07, 2 at 2.09 and 2 at 2.11 Å) [ZrO₆ octahedron, angles 82 to 93°]. O1 has 2 Zr at 2.07 Å and 4 Li (2 at 2.17 and 2 at 2.25 Å). O2 has 4 Li at 2.03 to 2.41 Å and 2 Zr at 2.09 and 2.11 Å. The shortest Li–Li distance is 2.83 Å, Li–Zr 3.00 Å and Zr–Zr 3.16 Å.", "Formation energy: −2.855 eV per atom, from bcc Li (space group Im-3m), hcp Zr (space group P6_3/mmc) and O₂ molecules.", "Magnetism: no moments.", "r²SCAN had relaxed the crystal to 10.11 Å³ per atom.", "Band gap (PBE0): 6.35 eV, direct, at the zone-boundary point k = (0, 1, 0). The valence bands are as high at Γ, to within 0.01 eV. On this structure r²SCAN's gap is 4.55 eV, and its least direct gap is 4.56 eV. Here k is in the reciprocal axes of the conventional cell."]}, "run_times": {"this_calculation": ["r²SCAN single point, 4 runs (12 atoms): from 3 s (3×3×3 k-mesh) to 14 s (288 k-points) on 4 vCPUs (AMD EPYC), summing to 34 s.", "r²SCAN relaxation (12 atoms, 84 k-points, 6 steps): 11 s on 4 vCPUs (AMD EPYC).", "PBE0 relaxation (12 atoms, 3×3×3 k-mesh, 6 steps): 32 s on 16 vCPUs (Intel Xeon).", "r²SCAN single point with band energies (12 atoms, 84 k-points, bands at 150 k-points): 11 s on 16 vCPUs (Intel Xeon).", "r²SCAN single point with band energies (12 atoms, 84 k-points, bands at 10 k-points): 3 s on 4 vCPUs (AMD EPYC).", "PBE0 single point with band energies (12 atoms, 60 k-points, bands at 3 k-points): 19 s on 16 vCPUs (Intel Xeon).", "Together these used 20 vCPU-minutes."]}}